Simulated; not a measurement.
{"formula": "Sc6Ru5Zn", "space_group": "Immm", "property": "Bader charges", "method": {"name": "r²SCAN, with Bader's analysis of the density", "program": "our DFT code", "known_error": "In our tests on over 100 crystals, our DFT code's and VASP's mean charges of an element differed by 0.01 e in the median, and by about 0.3 e at most, in perchlorates, where our DFT code's match a calculation with all the electrons."}, "notes": ["Sites are numbered by element in the order of the structure's list, and are given only where an element's atoms differ by 0.05 e or more.", "A Bader charge is not an oxidation state: in a salt it's usually smaller, and in an alloy it also counts how the atoms share the space.", "Our own script averages the atoms' charges, and gives any maximum of the density on a bond between two like atoms of a non-metal or metalloid to those atoms.", "Electrons between the atoms, as in an electride, count as an atom's unless the density has a maximum there."], "structure": {"cell": {"a": 4.549, "b": 6.442, "c": 13.559}, "sites": [["Sc", "4g", 0, 0.2379, 0], ["Sc", "8l", 0, 0.2564, 0.329], ["Ru", "2b", 0, 0.5, 0.5], ["Ru", "4i", 0, 0, 0.1671], ["Ru", "4j", 0.5, 0, 0.3374], ["Zn", "2c", 0.5, 0.5, 0]], "relaxed_in": "r²SCAN", "starting_structure": "a calculated one from the Alexandria database"}, "values": {"mean_charges_e": {"Sc": 1.48, "Ru": -1.6, "Zn": -0.87}, "charges_of_unlike_sites_e": {"Ru1": -1.64, "Ru2": -1.55, "Ru3": -1.63}, "mean_basin_volumes_Å3": {"Sc": 10.3, "Ru": 23.5, "Zn": 19.6}}, "ground_state": {"method": "r²SCAN", "program": "our DFT code", "energy_above_hull_meV_per_atom": 0, "magnetic_order": "none"}, "run_times": {"this_property": ["Our DFT code, r²SCAN single point with Bader charges (12 atoms, 480 k-points): 14 s on 16 vCPUs (AMD EPYC)."]}}